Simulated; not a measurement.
{"formula": "K(NH3)2NH2", "space_group": "C222_1", "property": "electric field gradients and quadrupole couplings", "method": {"name": "r²SCAN+rVV10", "program": "dft", "known_error": "In our tests on 74 crystals, 83 quadrupole couplings of various elements lay typically 10% from the measured ones, and within 25% four times in five, though small ones can be far off."}, "notes": ["The gradients are for atoms at rest. Vzz is the tensor's principal value of largest size. A coupling is the size of eQVzz/h, for the isotope's tabulated quadrupole moment Q (Stone, IAEA, INDC(NDS)-0833, 2021). A site's number counts its element's sites in the structure's order.", "Our tests had no ²H, and no ¹⁴N in a molecule. Where water or a CH₃, NH₃ or NH₄ group turns, a measured coupling is an average, and can be far smaller.", "The remaining notes are on the crystal's structure and ground state.", "The gap in r²SCAN+rVV10 is typically 20 to 30% too narrow, by our tests."], "caution": "Some of these results are doubtful; see the notes after them.", "values": {"sites": {"K": {"Vzz_1e21_V_per_m2": -2.1, "asymmetry": 0.81, "isotope": "39K", "quadrupole_coupling_size_MHz": 3.06, "highest_NQR_line_MHz": 1.69}, "N1": {"Vzz_1e21_V_per_m2": -6.88, "asymmetry": 0.9, "Vzz_axis": "along b", "isotope": "14N", "quadrupole_coupling_size_MHz": 3.4, "highest_NQR_line_MHz": 3.32}, "N2": {"Vzz_1e21_V_per_m2": -7.34, "asymmetry": 0.15, "Vzz_axis": "at 69° to the line to its nearest atom, an H", "isotope": "14N", "quadrupole_coupling_size_MHz": 3.63, "highest_NQR_line_MHz": 2.85}, "H1": {"Vzz_1e21_V_per_m2": 3.83, "asymmetry": 0.12, "isotope": "2H", "quadrupole_coupling_size_MHz": 0.265, "highest_NQR_line_MHz": 0.206}, "H2": {"Vzz_1e21_V_per_m2": 3.54, "asymmetry": 0.11, "isotope": "2H", "quadrupole_coupling_size_MHz": 0.244, "highest_NQR_line_MHz": 0.19}, "H3": {"Vzz_1e21_V_per_m2": 2.91, "asymmetry": 0.12, "isotope": "2H", "quadrupole_coupling_size_MHz": 0.201, "highest_NQR_line_MHz": 0.157}, "H4": {"Vzz_1e21_V_per_m2": 3.43, "asymmetry": 0.1, "isotope": "2H", "quadrupole_coupling_size_MHz": 0.237, "highest_NQR_line_MHz": 0.183}}}, "structure": {"cell": {"a": 6.699, "b": 9.759, "c": 6.514}, "sites": [["K", "4b", 0, 0.0619, 0.25], ["N", "4a", 0.6783, 0, 0], ["N", "8c", 0.2307, 0.1799, 0.912], ["H", "8c", 0.0818, 0.4968, 0.8783], ["H", "8c", 0.1314, 0.3426, 0.4695], ["H", "8c", 0.2072, 0.2829, 0.9378], ["H", "8c", 0.2438, 0.1649, 0.7574]], "relaxed_in": "r²SCAN+rVV10", "starting_structure": "a calculated one from the Materials Project"}, "ground_state": {"method": "r²SCAN+rVV10", "program": "dft", "energy_above_hull_meV_per_atom": 0, "magnetic_order": "none"}, "notes_on_the_results": {"notes": ["By Löwdin's projections, N1's p orbital along the axis of Vzz holds 1.76 electrons, and the two across it 1.38 each on average; N2's p orbital along the axis of Vzz holds 1.79 electrons, and the two across it 1.32 each on average. These counts move charge from anions to cations, so they compare only between sites with like neighbours, and to about 0.03 electron. In our tests such counts followed large changes of a gradient, but not always those of about 10%.", "Where the asymmetry is near 1, Vzz's sign and axis say little."]}, "run_times": {"this_property": ["r²SCAN+rVV10 single point with electric field gradients (24 atoms, 192 k-points): 6 s on 16 vCPUs (AMD EPYC).", "r²SCAN+rVV10 single point (24 atoms, 192 k-points): 8 s on 16 vCPUs (AMD EPYC).", "Together these used 3.7 vCPU-minutes."]}}